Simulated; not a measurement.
{"property": "adsorption energy", "adsorbate": "SiCl4", "adsorbate_name": "silicon tetrachloride", "adsorbate_formula": "Cl4Si", "surface": "bare NiAl(110)", "series": ["Adsorption of the chlorosilanes on bare NiAl(110), changing the number of Cl", "Adsorption of the methylchlorosilanes on bare NiAl(110), changing the number of Cl", "Adsorption of the compounds SiX4 on bare NiAl(110), changing the ligands", "Adsorption of the compounds MCl4 on bare NiAl(110), changing the central atom M", "Adsorption of SiCl4 on bare silicides and aluminides, changing the compound"], "definition": "The energy of the slab with one adsorbate, less those of the relaxed clean slab and the free adsorbate, so that a negative one means binding. It has no zero-point, thermal or spin–orbit term.", "method": "Plane-wave PAW DFT, with a dipole correction and Gaussian smearing of 0.2 eV, extrapolated to none. r²SCAN+rVV10 relaxed the slabs at a cutoff of 570 eV with a shifted 2×2 mesh, and their energies are single points with a Γ-centred 3×3 mesh. rev-vdW-DF2 and vdW-DF2 each relaxed the lowest structure and its references again, with no search of its own (so a looser form may be lower in it) and with the slab scaled to its own lattice, at 510 eV (570 for vdW-DF2). The free adsorbate is in a box, at Γ with 0.01 eV of smearing. The DFT code's cutoffs are the middle of a smooth edge, and its single points have its search for lower electronic states. The slab's runs have no spin.", "slab": "The slab was cut from the bulk crystal, with 4 atomic layers. The lowest 2 are held at the bulk's places. Its cell has 32 Ni and 32 Al, and one adsorbate on one side, which is 1.08 per nm².", "search": "The learned potential PET-MAD with D3 and another learned potential proposed poses from 208 starts and 48 further moves. DFT took a few steps in 13 trials, and went on to relax 6. The search was for the whole molecule, and didn't look for its reactions, whose products may lie much lower. Starts were put in contact, so a barrier may lie between the gas and a structure here.", "known_errors": "Against 16 measured energies of NH₃ and small organic molecules on Cu, Ag, Au and Pt, r²SCAN+rVV10 failed our check. It missed them by 0.22 eV on average (31% of their mean), always binding too strongly, and changes between like cases by 0.22 eV (42%). The other methods' errors in the energies were 11% in rev-vdW-DF2, 34% in vdW-DF2 and 55% in RPBE (4 cases). None of those adsorbates had Cl or Si. Against the RPA on its own structures, on Cu, Ru, Mo and TiN, r²SCAN+rVV10 bound molecules more strongly by 0.42 eV on average (44%, in 38 cases), and atoms and radicals by 0.45 eV (12%, in 17). rev-vdW-DF2 did so by 21% and 13%. In 70 random cases, two searches that were at least as thorough as this one differed by over 0.05 eV in five (by up to 1.2 eV, or about 50%), and in a sixth only one of them found a minimum with the molecule whole. So a lower structure is missed in a few per cent or more. In 25 cases, 1.3 to 2 times the area moved the energy by 0.02 eV on average (1%), and 0.19 at most. On ten metallic faces two more held layers moved CO's and O's energies by 0.06 eV on average (2%), and by 0.13 at most.", "adsorption_energy_eV": {"r²SCAN+rVV10": -0.37, "rev-vdW-DF2": -0.35, "vdW-DF2": -0.34}, "agreement": "The 3 functionals agree on the sign. They span 0.03 eV, or 8% of r²SCAN+rVV10's value.", "lower_product_from_another_start": {"about": "So in r²SCAN+rVV10 the whole adsorbate is at best metastable. The barrier to this wasn't calculated and may be high, and other products may lie lower.", "binding": "It is split into Cl3Si (bonded to the surface's Al and Ni) and Cl (bonded to the surface's Al and Ni). Within the adsorbate 1 Si–Cl bond opened.", "energy_from_the_same_zero_eV": {"r²SCAN+rVV10": -1.56, "rev-vdW-DF2": -1.46, "vdW-DF2": -0.86}}, "in_r²SCAN+rVV10": {"geometry": {"about": "A bond here is a distance within 0.4 Å of the sum of two covalent radii, or 0.3 Å with H.", "binding": "No atom of it is within bonding distance of the surface, and it has no ordinary hydrogen bond.", "pair_that_comes_nearest_to_a_bond_ang": {"adsorbate Cl to surface Al": 3.71}, "height_of_its_lowest_Cl_over_the_outermost_Al_and_Ni_ang": 3.65, "its_most_changed_bonds_free_and_adsorbed_ang": {"Si–Cl": [[2.022, 2.026], [2.022, 2.025], [2.022, 2.021], [2.022, 2.022]]}, "largest_move_in_the_slab_but_for_H_ang": {"Al": 0.01}, "shortest_distance_to_its_periodic_images_ang": 6.97}, "parts_of_the_energy_eV": {"straining_the_slab": 0.0, "straining_the_adsorbate": 0.0, "joining_the_two_in_those_shapes": -0.37}, "rVV10's_term_within_the_whole_eV": -0.28, "bader_charges_e": {"net_on_the_adsorbate's_atoms": -0.05}, "dipole_of_the_free_adsorbate_debye": 0.0, "work_function_clean_and_covered_eV": [4.87, 4.68], "vibrations": {"about": "Harmonic and unscaled. The slab is fixed. Modes against the surface are rough, and those under 100 cm⁻¹ aren't listed.", "free_per_cm": [614, 611, 611, 416, 218, 218, 218, 145, 145], "adsorbed_per_cm": [616, 600, 598, 413, 218, 217, 214, 146, 144], "change_of_zero_point_energy_on_adsorption_eV": 0.01}, "structure": {"about": "In Å, from the slab's nearest atom, with z along the outward normal.", "cell_ang": [[11.43, 0.0, 0.0], [-5.715, 8.082, 0.0], [0.0, 0.0, 27.0]], "adsorbate": ["Si -0.18 -1.97 4.28", "Cl 0.74 -0.29 3.62", "Cl 0.84 -3.60 3.64", "Cl -0.22 -1.96 6.30", "Cl -2.07 -2.04 3.55"], "nearest_atoms_of_the_slab": ["Al 0.00 0.00 0.00", "Al 0.00 -4.04 0.00", "Ni -1.43 -2.02 -0.19", "Al -2.86 -4.04 0.00", "Al -2.86 0.00 0.00", "Al 2.86 -4.04 0.00", "Ni 1.43 -2.02 -0.19", "Al 2.86 0.00 0.00", "Ni -4.29 -2.02 -0.19", "Ni 1.43 2.02 -0.19"]}}, "as_the_other_functionals_relaxed_it": {"rev-vdW-DF2": {"lattice_longer_by_percent": 0.8, "distance_from_its_Cl_to_Al_ang": 3.67}, "vdW-DF2": {"lattice_longer_by_percent": 2.8, "distance_from_its_Cl_to_Al_ang": 3.93}}, "orbital_levels_from_the_vacuum_eV": {"about": "An empty level within 1.2 eV of the vacuum is left out.", "r²SCAN+rVV10": {"free_adsorbate": {"highest_filled": -8.47, "lowest_empty": -1.39}}}, "runs_below": "They are those on the slab with its adsorbate, and any that ran out of memory. The references' had like inputs, and are left out with their warnings. The first steps were stopped after six on purpose, which the DFT code can call a failure.", "run_times": ["relaxations with a learned potential, and not DFT (69 atoms): 22 s on one shared H100.", "search for poses with the learned potential PET-MAD-S 1.6.0 and D3 (69 atoms): 529 s on 16 vCPUs (AMD EPYC).", "r²SCAN+rVV10 first steps from several poses in the DFT code, 4 runs (69 atoms): 300 to 590 s each on 8 vCPUs (AMD EPYC).", "r²SCAN+rVV10 relaxation, 6 runs (69 atoms): 61 to 242 s each on 8 vCPUs (AMD EPYC).", "r²SCAN+rVV10 forces at displaced structures, for vibrations, in the DFT code (69 atoms): 1,583 s on 8 vCPUs (AMD EPYC).", "r²SCAN+rVV10 single point, 5 runs (69 atoms): 237 to 397 s each on 8 vCPUs (AMD EPYC).", "rev-vdW-DF2 relaxation, 2 runs (69 atoms): 109 to 293 s each on 8 vCPUs (AMD EPYC).", "rev-vdW-DF2 single point, 2 runs (69 atoms): 47 to 91 s each on 8 vCPUs (AMD EPYC).", "vdW-DF2 relaxation, 2 runs (69 atoms): 184 to 422 s each on 8 vCPUs (AMD EPYC).", "vdW-DF2 single point, 2 runs (69 atoms): 109 to 161 s each on 8 vCPUs (AMD EPYC)."]}